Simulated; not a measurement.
{"formula": "Nb2O5", "space_group": "C2/c", "property": "a dopant's or impurity's charge states, levels and formation energy", "of": {"defect": "Fe on Nb's site"}, "series": ["Guests on Nb's site in Nb2O5 (C2/c)", "Fe on Nb's site in different crystals"], "results": {"r²SCAN": {"method": {"name": "r²SCAN supercell at one k-point, searched from several starting structures in PBEsol, corrected for its size, and set against HSE06's band edges, with the energies of the states that are stable or nearly so from a larger supercell of 168 atoms", "program": "VASP 6.6.1 for the supercells and the alignment of the band edges, and our DFT code for the host's permittivities, gap in HSE06 and competing phases, with our own scripts for the search, the relaxations and the size correction", "known_error": "As it's run here, against 45 measured levels of 3d metals on a site (19 in Si or Ge), this method was 0.21 eV off on average, or 17% of the gap (101% at worst), and mostly too high, where guessing mid-gap is 24% off. Any that it didn't find in the gap (8) count as at its edge. That missed our pass mark, since it often mistook the change from one guest to another. As it's run here, 30 levels of 3d metals were 0.19 eV from measured ones on average, or 22% of their mean depth, and mostly too high. Any that it didn't find in the gap (1) count as at its edge. The tests of the method as it's run here weren't blind: the calculation, and our rules for which values count, were refined after results on those cases had been seen, though nothing was fitted to them. With earlier builds and no larger supercell, a blind test passed our mark on 28 levels of Ti to Cu, nearly all in tetrahedral semiconductors, whose depths were 0.18 eV from measured ones on average (21% of the mean depth), though both in gaps of over 3.5 eV were 0.8 eV too high. Formation energies were checked only for 8 interstitial 3d metals in Si, and were 0.43 eV (16%) from measured ones on average, and mostly too low.", "formation_energies": "They are VASP's, all raised by 0.46 eV, which is our DFT code's difference from it on single points at a charge of −2, each with its own elements. That is because VASP's PAW files here are lighter. The codes' difference can change with the guest's valence and bonds, so at another charge most of that shift may not apply."}, "values": {"host_band_gap_in_HSE06_eV": 4.06, "stable_charges": null, "transition_levels": [{"charges": "+3/+2", "above_valence_band_eV": null, "below_conduction_band_eV": null}, {"charges": "+2/0", "above_valence_band_eV": null, "below_conduction_band_eV": null}, {"charges": "0/-2", "above_valence_band_eV": 1.79, "below_conduction_band_eV": 2.27}], "formation_energy_with_fermi_level_at_valence_band_top_eV": {"+3": -0.85, "+2": null, "+1": 1.49, "0": 2.5, "-1": 4.34, "-2": 6.09}, "formation_energy_with_fermi_level_in_mid_gap_eV": 2.03, "growth_for_these_energies": {"favours_the_defect": "most", "chemical_potentials_from_elements_at_0_K_eV": {"Fe": -2.62, "Nb": -7.36}, "in_equilibrium_with": ["O₂ gas at 1000 K and 1 bar", "solid FeNbO₄ from the Materials Project"]}, "unpaired_electrons": {"+3": 2, "0": 3, "-2": 5}, "capture_of_a_carrier": {"charge_before": 0, "captures": "electron", "zero_phonon_line_eV": 2.22, "relaxation_energy_eV": 0.93, "mean_phonon_energy_meV": 83, "huang_rhys_factor": 11.2, "classical_barrier_to_nonradiative_capture_eV": 0.45, "emission_peak_if_radiative_eV": 1.3, "emission_width_at_300_K_eV": 0.68}}, "bader_charges": {"method": "Bader's partition of r²SCAN's density in our DFT code, on VASP's structures and spins, in units of e. They are usually much smaller than formal charges.", "by_the_cell's_charge": {"+7": {"guest": 1.91, "atom_that_it_replaces": 2.88, "nearest_neighbours": [{"element": "O", "count": 4, "mean_charge": -0.68, "in_the_perfect_crystal": -1.16}]}, "+3": {"guest": 1.95, "atom_that_it_replaces": 2.88, "nearest_neighbours": [{"element": "O", "count": 6, "mean_charge": -0.74, "in_the_perfect_crystal": -1.17}]}, "0": {"guest": 1.98, "atom_that_it_replaces": 2.88, "nearest_neighbours": [{"element": "O", "count": 6, "mean_charge": -1.02, "in_the_perfect_crystal": -1.17}]}, "−2": {"guest": 1.92, "atom_that_it_replaces": 2.88, "nearest_neighbours": [{"element": "O", "count": 6, "mean_charge": -1.14, "in_the_perfect_crystal": -1.17}]}, "−3": {"guest": 1.68, "atom_that_it_replaces": 2.88, "nearest_neighbours": [{"element": "O", "count": 6, "mean_charge": -1.15, "in_the_perfect_crystal": -1.17}]}}}, "second_code": {"method": "Our DFT code repeated the stable states in r²SCAN as single points on VASP's structures and spins, with its own PAW files and its own energies of the elements. It then searched each for a lower electronic state, with the spin free and the atoms held. The structures, the band edges, any change in a larger supercell and any hydrogen-like estimate are taken from the first calculation, so those aren't checked.", "levels_above_valence_band": {"(0/−2)": {"VASP_eV": 1.79, "dft_eV": 1.77, "difference_as_percent_of_the_gap": -0.7}}, "formation_energy_from_the_elements_in_mid_gap": {"dft_eV": 6.77, "difference_as_percent": 7.3}, "search_by_charge": {"+7": "It found no state more than 0.05 eV lower.", "+3": "It found no state more than 0.05 eV lower.", "0": "It found no state more than 0.05 eV lower.", "−2": "It found no state more than 0.05 eV lower.", "−3": "It found no state more than 0.05 eV lower."}}}, "HSE06": {"method": {"name": "HSE06 supercell at one k-point, with the atoms relaxed from where r²SCAN left them after a search in PBEsol, and also from where the other hybrid did, and corrected for its size, with r²SCAN's changes of energy in a larger supercell of 168 atoms", "program": "Our DFT code, after the semilocal runs in VASP 6.6.1, with our own scripts for the search, the relaxations and the size correction", "known_error": "As it's run here, against 45 measured levels of 3d metals on a site (19 in Si or Ge), this method was 0.18 eV off on average, or 16% of the gap (101% at worst), where guessing mid-gap is 24% off. Any that it didn't find in the gap (7) count as at its edge. That missed our pass mark, since it often mistook the change from one guest to another. As it's run here, 30 levels of 3d metals were 0.18 eV from measured ones on average, or 21% of their mean depth. Any that it didn't find in the gap (5) count as at its edge. The tests of the method as it's run here weren't blind: the calculation, and our rules for which values count, were refined after results on those cases had been seen, though nothing was fitted to them."}, "values": {"host_band_gap_eV": 4.08, "stable_charges": null, "transition_levels": [{"charges": "+5/+3", "above_valence_band_eV": 1.04, "below_conduction_band_eV": 3.04}, {"charges": "+3/-1", "above_valence_band_eV": null, "below_conduction_band_eV": null}, {"charges": "-1/-2", "above_valence_band_eV": 1.24, "below_conduction_band_eV": 2.84}, {"charges": "-2/-3", "above_valence_band_eV": null, "below_conduction_band_eV": null}], "capture_of_a_carrier": {"charge_before": -1, "captures": "electron", "zero_phonon_line_eV": 2.84, "relaxation_energy_eV": 1.51, "mean_phonon_energy_meV": 51, "huang_rhys_factor": 29.4, "classical_barrier_to_nonradiative_capture_eV": 0.29, "emission_peak_if_radiative_eV": 1.33, "emission_width_at_300_K_eV": 0.75}}}, "DD-RSH-CAM": {"method": {"name": "DD-RSH-CAM supercell at one k-point, with the atoms relaxed from where r²SCAN left them after a search in PBEsol, and also from where the other hybrid did, and corrected for its size, with r²SCAN's changes of energy in a larger supercell of 168 atoms", "program": "Our DFT code, after the semilocal runs in VASP 6.6.1, with our own scripts for the search, the relaxations and the size correction", "known_error": "As it's run here, against 42 measured levels of 3d metals on a site (19 in Si or Ge), this method was 0.23 eV off on average, or 19% of the gap (89% at worst), where guessing mid-gap is 24% off. Any that it didn't find in the gap (7) count as at its edge. That missed our pass mark, since it often mistook the change from one guest to another. It gave no value for 3 more. As it's run here, 27 levels of 3d metals were 0.44 eV from measured ones on average, or 51% of their mean depth. We count that as a miss. Any that it didn't find in the gap (7) count as at its edge. It gave no value for 3 more, which may be the harder ones. The tests of the method as it's run here weren't blind: the calculation, and our rules for which values count, were refined after results on those cases had been seen, though nothing was fitted to them."}, "values": {"host_band_gap_eV": 4.82, "stable_charges": null, "transition_levels": [{"charges": "+5/0", "above_valence_band_eV": null, "below_conduction_band_eV": null}, {"charges": "0/-1", "above_valence_band_eV": 1.72, "below_conduction_band_eV": 3.1}, {"charges": "-1/-2", "above_valence_band_eV": 2.04, "below_conduction_band_eV": 2.78}, {"charges": "-2/-3", "above_valence_band_eV": null, "below_conduction_band_eV": null}], "capture_of_a_carrier": {"charge_before": -1, "captures": "electron", "zero_phonon_line_eV": 2.78, "relaxation_energy_eV": 1.77, "mean_phonon_energy_meV": 50, "huang_rhys_factor": 35.4, "classical_barrier_to_nonradiative_capture_eV": 0.14, "emission_peak_if_radiative_eV": 1.01, "emission_width_at_300_K_eV": 0.81}}}}, "formation_energy_from_the_elements_in_mid_gap": {"about": "The guest comes from its element at 0 K, and any atom that it replaces returns to its own, so no compound limits their chemical potentials. The Fermi level is in the middle of HSE06's gap, and each method has its own lowest charge there. The elements have r²SCAN's structures and magnetic orders in each method, but for weak moments and moves worth under 0.05 eV, and any change that r²SCAN found in a larger supercell is added in each. Unless it's noted otherwise, the r²SCAN and rev-vdW-DF2 values are VASP's, shifted by our DFT code's difference from it on single points in r²SCAN. The HSE06 value comes from the same code and supercells as its levels, with no dispersion forces. The rev-vdW-DF2 value comes from single points in VASP on r²SCAN's structures and spins, at each charge within 0.5 eV of the lowest in r²SCAN. HSE06's and rev-vdW-DF2's formation energies haven't been checked against measurements. The charge in mid-gap is −2 in r²SCAN, 0 in rev-vdW-DF2. The shift of VASP's values is 0.46 eV upwards.", "r²SCAN": {"program": "VASP, shifted towards our DFT code", "charge": -2, "energy_eV": 6.77}, "HSE06": {"no_value": "It isn't settled in this method."}, "rev-vdW-DF2": {"program": "VASP, shifted towards our DFT code", "charge": 0, "energy_eV": 6.79}, "agreement": {"on_the_sign": "they agree", "spread_eV": 0.02, "spread_as_percent_of_the_mean_size": 0}}, "explaining_quantities": {"about": "These are for the first supercell, and the charges that came out stable, except those whose energy is only an estimate. Each functional relaxes from the last one's structure, and stops once it's predicted to gain under 8 meV more (16 in r²SCAN, after its first step), so distances may be a few hundredths of an Å off its own minimum, or still the last one's. One k-point can split bonds that should be equal, by as much as 6% for a soft centre in a narrow gap, and so a splitting of that size doesn't show a real distortion. A guest's move off its site may be false too. Orbitals are Kohn–Sham ones at the supercell's one k-point, which misses the band edges, and count from that functional's own valence-band top with no correction for the cell's charge, so they aren't transition levels. The nearest atoms needn't all be bonded.", "host_band_edges_on_r²SCAN's_structure_with_the_mean_potentials_aligned": {"r²SCAN": {"valence_band_top_eV": 0.0, "conduction_band_bottom_eV": 3.01}, "HSE06": {"valence_band_top_eV": -0.7, "conduction_band_bottom_eV": 3.36}}, "host_static_permittivity_in_r²SCAN_principal_values": [17.1, 30.3, 58.0], "r²SCAN": {"moments_and_shares": "within VASP's atomic spheres", "nearest_atoms_of_the_replaced_atom_Å": {"O": [1.82, 1.96, 2.06, 2.13, 2.23]}, "by_charge": {"+7": {"is_settled": false, "nearest_atoms_Å": {"O": [1.6, 1.68, 1.71, 1.82, 2.12, 2.63]}, "guest_off_its_site_Å": 1.09, "largest_move_of_a_host_atom_Å": 1.91, "the_cell's_moment_μB": 2, "moment_on_the_guest_μB": 1.04, "highest_filled_orbital": {"eV": 0.47, "percent_on_the_guest": 37}, "lowest_empty_orbital": {"eV": 1.59, "percent_on_the_guest": 55}}, "+3": {"is_settled": false, "nearest_atoms_Å": {"O": [1.69, 1.76, 1.79, 1.91, 1.96, 2.04]}, "guest_off_its_site_Å": 0.67, "largest_move_of_a_host_atom_Å": 0.84, "the_cell's_moment_μB": 2, "moment_on_the_guest_μB": 2.41, "highest_filled_orbital": {"eV": -0.02, "percent_on_the_guest": 0}, "lowest_empty_orbital": {"eV": 1.42, "percent_on_the_guest": 8}}, "0": {"is_settled": false, "nearest_atoms_Å": {"O": [1.69, 1.83, 1.88, 1.9, 1.92, 2.03]}, "guest_off_its_site_Å": 0.17, "largest_move_of_a_host_atom_Å": 0.22, "the_cell's_moment_μB": 3, "moment_on_the_guest_μB": 2.18, "highest_filled_orbital": {"eV": 0.11, "percent_on_the_guest": 4}, "lowest_empty_orbital": {"eV": 1.58, "percent_on_the_guest": 72}}, "-2": {"is_settled": false, "no_atom_moved_in_this_functional": true, "nearest_atoms_Å": {"O": [1.87, 2.01, 2.01, 2.11, 2.18]}, "guest_off_its_site_Å": 0.07, "largest_move_of_a_host_atom_Å": 0.19, "the_cell's_moment_μB": 5, "moment_on_the_guest_μB": 4.08, "highest_filled_orbital": {"eV": 0.48, "percent_on_the_guest": 36}, "lowest_empty_orbital": {"eV": 2.69, "percent_on_the_guest": 75}}, "-3": {"is_settled": false, "nearest_atoms_Å": {"O": [1.95, 2.03, 2.07, 2.11, 2.18]}, "guest_off_its_site_Å": 0.09, "largest_move_of_a_host_atom_Å": 0.23, "the_cell's_moment_μB": 4, "moment_on_the_guest_μB": 3.75, "highest_filled_orbital": {"eV": 2.91, "percent_on_the_guest": 61}, "lowest_empty_orbital": {"eV": 3.08, "percent_on_the_guest": 10}}}}, "HSE06": {"moments_and_shares": "Hirshfeld's and Voronoi's, in our DFT code", "nearest_atoms_of_the_replaced_atom_Å": {"O": [1.78, 1.91, 1.94, 2.07, 2.12]}, "by_charge": {"+7": {"is_settled": false, "nearest_atoms_Å": {"O": [1.79, 1.79, 1.87, 1.97, 2.34]}, "guest_off_its_site_Å": 1.37, "largest_move_of_a_host_atom_Å": 1.92, "the_cell's_moment_μB": 2, "moment_on_the_guest_μB": 4.0, "highest_filled_orbital": {"eV": 0.2, "percent_on_the_guest": 1}, "lowest_empty_orbital": {"eV": 2.92, "percent_on_the_guest": 6}}, "+5": {"is_settled": false, "nearest_atoms_Å": {"O": [1.82, 1.84, 1.96, 2.5]}, "guest_off_its_site_Å": 1.02, "largest_move_of_a_host_atom_Å": 1.85, "the_cell's_moment_μB": 2, "moment_on_the_guest_μB": 4.05, "highest_filled_orbital": {"eV": 0.23, "percent_on_the_guest": 9}, "lowest_empty_orbital": {"eV": 2.54, "percent_on_the_guest": 2}}, "+3": {"is_settled": false, "nearest_atoms_Å": {"O": [1.76, 1.79, 1.94, 1.96, 2.03]}, "guest_off_its_site_Å": 0.73, "largest_move_of_a_host_atom_Å": 0.88, "the_cell's_moment_μB": 2, "moment_on_the_guest_μB": 2.77, "highest_filled_orbital": {"eV": -0.04, "percent_on_the_guest": 0}, "lowest_empty_orbital": {"eV": 2.25, "percent_on_the_guest": 28}}, "-1": {"is_settled": false, "nearest_atoms_Å": {"O": [1.95, 1.96, 2.03, 2.04, 2.05, 2.1]}, "guest_off_its_site_Å": 0.19, "largest_move_of_a_host_atom_Å": 0.1, "the_cell's_moment_μB": 4, "moment_on_the_guest_μB": 4.22, "highest_filled_orbital": {"eV": -0.08, "percent_on_the_guest": 12}, "lowest_empty_orbital": {"eV": 2.82, "percent_on_the_guest": 2}}, "-2": {"is_settled": false, "nearest_atoms_Å": {"O": [1.88, 1.95, 2.04, 2.05, 2.14, 2.2]}, "guest_off_its_site_Å": 0.06, "largest_move_of_a_host_atom_Å": 0.19, "the_cell's_moment_μB": 5, "moment_on_the_guest_μB": 4.23, "highest_filled_orbital": {"eV": -0.04, "percent_on_the_guest": 6}, "lowest_empty_orbital": {"eV": 4.06, "percent_on_the_guest": 58}}, "-3": {"is_settled": false, "nearest_atoms_Å": {"O": [1.98, 2.02, 2.1, 2.15, 2.2, 2.21]}, "guest_off_its_site_Å": 0.1, "largest_move_of_a_host_atom_Å": 0.22, "the_cell's_moment_μB": 4, "moment_on_the_guest_μB": 3.65, "highest_filled_orbital": {"eV": 2.57, "percent_on_the_guest": 83}, "lowest_empty_orbital": {"eV": 4.24, "percent_on_the_guest": 0}}}}, "DD-RSH-CAM": {"moments_and_shares": "Hirshfeld's and Voronoi's, in our DFT code", "nearest_atoms_of_the_replaced_atom_Å": {"O": [1.77, 1.9, 1.94, 2.06, 2.12]}, "by_charge": {"+7": {"is_settled": false, "nearest_atoms_Å": {"O": [1.86, 1.88, 1.94, 2.37]}, "guest_off_its_site_Å": 1.39, "largest_move_of_a_host_atom_Å": 1.95, "the_cell's_moment_μB": 2, "moment_on_the_guest_μB": 4.32, "highest_filled_orbital": {"eV": 0.15, "percent_on_the_guest": 0}, "lowest_empty_orbital": {"eV": 4.43, "percent_on_the_guest": 3}}, "+5": {"is_settled": false, "nearest_atoms_Å": {"O": [1.83, 1.84, 2.0, 2.55]}, "guest_off_its_site_Å": 1.09, "largest_move_of_a_host_atom_Å": 1.89, "the_cell's_moment_μB": 2, "moment_on_the_guest_μB": 4.33, "highest_filled_orbital": {"eV": 0.03, "percent_on_the_guest": 4}, "lowest_empty_orbital": {"eV": 3.79, "percent_on_the_guest": 2}}, "0": {"is_settled": false, "nearest_atoms_Å": {"O": [1.95, 1.96, 2.04, 2.07, 2.14]}, "guest_off_its_site_Å": 0.27, "largest_move_of_a_host_atom_Å": 0.13, "the_cell's_moment_μB": 3, "moment_on_the_guest_μB": 4.4, "highest_filled_orbital": {"eV": -0.15, "percent_on_the_guest": 0}, "lowest_empty_orbital": {"eV": 3.73, "percent_on_the_guest": 1}}, "-1": {"is_settled": false, "nearest_atoms_Å": {"O": [1.95, 1.96, 2.03, 2.04, 2.05, 2.11]}, "guest_off_its_site_Å": 0.19, "largest_move_of_a_host_atom_Å": 0.11, "the_cell's_moment_μB": 4, "moment_on_the_guest_μB": 4.42, "highest_filled_orbital": {"eV": -0.14, "percent_on_the_guest": 0}, "lowest_empty_orbital": {"eV": 4.28, "percent_on_the_guest": 1}}, "-2": {"is_settled": false, "nearest_atoms_Å": {"O": [1.91, 1.96, 2.03, 2.05, 2.11, 2.11]}, "guest_off_its_site_Å": 0.11, "largest_move_of_a_host_atom_Å": 0.23, "the_cell's_moment_μB": 5, "moment_on_the_guest_μB": 4.43, "highest_filled_orbital": {"eV": -0.07, "percent_on_the_guest": 0}, "lowest_empty_orbital": {"eV": 5.01, "percent_on_the_guest": 1}}, "-3": {"is_settled": false, "nearest_atoms_Å": {"O": [1.99, 2.04, 2.11, 2.17, 2.21, 2.22]}, "guest_off_its_site_Å": 0.1, "largest_move_of_a_host_atom_Å": 0.22, "the_cell's_moment_μB": 4, "moment_on_the_guest_μB": 3.74, "highest_filled_orbital": {"eV": 2.21, "percent_on_the_guest": 84}, "lowest_empty_orbital": {"eV": 5.01, "percent_on_the_guest": 0}}}}}, "structure": {"host": {"relaxed_in": "r²SCAN", "relaxed_by": "our DFT code", "cell": {"a": 12.795, "b": 4.893, "c": 5.577, "beta": 104.55}, "sites": [["Nb", "8f", 0.1403, 0.2423, 0.2512], ["O", "4e", 0, 0.1056, 0.25], ["O", "8f", 0.1099, 0.4453, 0.9734], ["O", "8f", 0.2055, 0.07, 0.6279]], "starting_structure": "a measured one from the Crystallography Open Database"}, "defect_in_r²SCAN": {"supercell_vectors_Å": [[6.397, -7.339, 0.03], [-7.823, -2.446, 5.362], [-4.971, -7.339, -5.421]], "the_16_nearest_atoms_from_the_guest_by_charge_Å": {"+7, not settled": [["O", -0.26, -0.3, -1.55], ["O", -1.13, 0.65, 1.07], ["O", 1.58, -0.05, 0.66], ["O", -0.37, -1.68, 0.57], ["O", 0.58, 1.95, -0.58], ["O", -0.16, -1.79, 1.93], ["O", 2.24, 0.59, -2.07], ["Nb", 2.71, 1.56, -0.01], ["O", -2.95, 0.45, -1.19], ["Nb", 0.53, 1.53, -2.78], ["Nb", -0.97, 1.53, 2.81], ["Nb", 1.93, -0.91, 2.69], ["O", 0.83, 0.63, 3.33], ["O", 2.84, -1.99, -1.09], ["O", -2.05, 3.01, 0.03], ["O", 0.07, 3.02, 2.04]], "+3, not settled": [["O", -0.64, 1.47, 0.53], ["O", -1.54, -0.76, -0.39], ["O", 0.32, -0.91, 1.51], ["O", 1.78, 0.7, 0.13], ["O", 0.34, 0.02, -1.93], ["O", 0.76, -1.14, -1.51], ["Nb", 2.31, -0.1, 2.09], ["O", 1.24, 1.44, 2.77], ["Nb", -0.55, 2.45, 2.27], ["O", 2.86, -1.63, 0.87], ["Nb", -0.63, -2.64, 2.08], ["Nb", -3.39, -0.17, -0.63], ["O", 1.06, 3.05, -1.31], ["O", -1.3, 0.76, 3.17], ["O", -2.7, 1.35, -1.82], ["O", -0.59, -3.47, 0.48]], "0, not settled": [["O", -0.09, 0.84, -1.47], ["O", -1.7, -0.68, -0.09], ["O", 0.87, -1.5, -0.72], ["O", -0.74, 1.42, 1.01], ["O", 1.66, 0.81, 0.51], ["O", 0.22, -0.85, 1.83], ["Nb", 2.02, 0.02, 2.58], ["O", 2.75, -1.51, 1.45], ["O", 0.89, 3.28, -0.75], ["Nb", -3.52, -0.09, -0.13], ["O", -1.21, -1.68, -2.85], ["O", -2.94, 1.48, -1.3], ["O", 2.41, 1.55, -2.13], ["Nb", -0.79, -2.4, 2.54], ["Nb", 2.71, 2.38, -0.11], ["Nb", -0.8, 2.43, 2.54]], "-2, not settled": [["O", -0.01, 0.94, -1.61], ["O", -1.77, -0.76, -0.05], ["O", 1.02, -1.57, -0.73], ["O", -0.74, 1.53, 1.08], ["O", 1.81, 0.89, 0.63], ["O", 0.29, -0.84, 2.0], ["Nb", 2.07, 0.08, 2.64], ["O", -1.12, -1.65, -2.78], ["O", -2.86, 1.52, -1.24], ["Nb", -3.48, -0.06, -0.08], ["O", 2.82, -1.47, 1.5], ["O", 0.99, 3.34, -0.7], ["Nb", -0.71, -2.36, 2.62], ["Nb", 0.62, 2.37, -2.66], ["Nb", 0.67, -2.35, -2.68], ["Nb", 2.72, -2.43, -0.04]], "-3, not settled": [["O", -0.01, 0.95, -1.68], ["O", -1.79, -0.79, -0.06], ["O", -0.75, 1.56, 1.06], ["O", 1.06, -1.6, -0.78], ["O", 1.82, 0.89, 0.61], ["O", 0.3, -0.84, 1.99], ["Nb", 2.06, 0.08, 2.61], ["Nb", -3.45, -0.07, -0.11], ["O", -1.12, -1.65, -2.82], ["O", -2.86, 1.52, -1.27], ["O", 2.83, -1.47, 1.48], ["O", 0.99, 3.34, -0.73], ["Nb", -0.71, -2.37, 2.6], ["Nb", 0.6, 2.35, -2.67], ["Nb", 0.67, -2.33, -2.68], ["O", -0.75, -3.38, 1.1]]}}}, "notes": {"on all the methods": ["Charges from +7 to −4 were calculated, in a supercell of 70 atoms whose images lie 9.7 Å apart. There, at one mean-value k-point, away from Γ, VASP relaxed 250 defect structures with PBEsol, and then, with r²SCAN, the best at each charge that the defect held. A relaxation stops, often at its first step in the second functional, once it is predicted to gain under 4 meV more in the first or 8 meV in the second (16 after its first step), and that gain is counted. One that runs out of steps may have up to 50 meV left. The size correction (after Kumagai and Oba) uses a static permittivity of 17 to 58 by axis. Of the structures in PBEsol, 68 began from random distortions, at charges of +7, +6, +4, +3, +1, 0, −1, −2 and −3, and 41 of these came to no usable end. Where PBEsol left other forms near the best there, the lowest few were relaxed in r²SCAN too. Next, eight in PBEsol began from the best structure of a nearby charge. Last, at +1, 16 in PBEsol began with two of the host's O atoms joined. That stage, with its finds carried to nearby charges, lowered the first supercell's own state by 0.79 eV at +7. Since the first supercell's size can decide between close structures, one more of them, at a charge of +6, was relaxed in r²SCAN in a larger one too. No clearly lower state came of that. Afterwards the best structure was relaxed again in r²SCAN with another net moment: 2 μB at +5, 1 μB at +4 and 3 μB at +4. Such starting structures were picked by the spins that a hybrid or a second code had found in a first pass, by close d orbitals, or by the next charge's new spin. That gave a lower state, in the first supercell by 0.34 eV at +5 (from 0 to 2 μB).", "Only the nearest neighbours are listed, so longer bonds may be left out.", "Every value leaves out spin–orbit coupling, which in r²SCAN hardly changes the host's gap.", "The host was relaxed with its symmetry kept. On a coarser k-mesh that both codes took, VASP's gap with the supercell's PAW files differs from our DFT code's in HSE06 by −0.085 eV (−2.1%), and in DD-RSH-CAM by −0.088 eV (−1.8%). The conduction-band bottom is set by our DFT code's gap, so depths below it from VASP's cells would change by as much against VASP's own.", "DD-RSH-CAM's share of exact exchange comes from the electronic permittivity in r²SCAN, and wasn't made self-consistent. Fitted to the screening in the random-phase approximation on r²SCAN's bands, its inverse range is 1.41 Å⁻¹.", "The search can still miss a lower structure. In 91 settled defects of a random sample, twelve further random starting structures at each charge that they held lowered the least energy at some Fermi level by over 0.1 eV in 11, in r²SCAN's first supercell. The median of those falls was 0.4 eV (17% of the gap), and the largest 1.9 eV. Counting unstable charges too, 27 of 424 states fell by over 0.1 eV. This record's values include no such further random structures.", "To scale any error here, 0.1 eV is 2.5% of this crystal's gap in HSE06. The tests and other runs of ours that the methods' notes cite mostly used earlier builds of the programs."], "on r²SCAN": ["Aligned by the mean electrostatic potential, HSE06's valence-band top lies 0.70 eV below r²SCAN's, and its conduction-band bottom 0.35 eV above r²SCAN's, whose gap is 3.01 eV with the supercell's settings. Unless it is said below, a deep level stays put while those edges move, so its depth changes by that edge's shift.", "With r²SCAN, VASP also relaxed the states that are stable or nearly so in a larger supercell, of 168 atoms whose images lie 12.8 Å apart, and corrected them likewise. That changed their energies by +1.32 eV at +7, +1.43 eV at +6, +0.53 eV at +4, +0.28 eV at +3, −0.01 eV at +1, −0.01 eV at 0, +0.05 eV at −1 and +0.08 eV at −2. One more state was run in that cell, but at a charge of −3, not every run there finished and came to rest, so its energy is less sure. One more state was run in that cell, but at a charge of +5, not every run there finished and came to rest, so its energy is less sure. The results include those changes, while the structures and the relaxation that follows a capture are the first cell's. Any other charge takes the change of the nearest one that was repeated. Counting from the valence-band top, the first cell alone gave (+7/+6) at 0.53 eV; (+6/+3) at 0.99 eV; (+3/0) unsettled at 1.21 eV; (0/−2) at 1.75 eV; (−2/−3) at 3.57 eV. Not all of that is settled. A still larger cell might move (+7/+3) by up to as much again, either way.", "The level (+2/0) isn't given: a further electron may well be held like the one before it, but this method can't show how deeply. Whatever that state's energy, the charges +3 and +1 cross 1.17 eV above the valence-band top and 2.89 eV below the conduction-band bottom. The charge of 0 may not be stable at all, since the state at a charge of +2 may lie lower. The level (0/−2) takes more than one electron at once, but there the charge −1 lies 0.05 eV higher, so near that a negative U isn't shown.", "At a charge of −2, with five unpaired electrons and 84% of the atoms' spin on one Fe, it has 6 O at 1.87 to 2.18 Å, where Nb had 6 O at 1.80 to 2.22 Å. At a charge of 0, with three unpaired electrons and 75% of the atoms' spin on one Fe, it has 6 O at 1.69 to 2.03 Å, where Nb had 6 O at 1.80 to 2.22 Å. At a charge of +3, with two unpaired electrons and 59% of the atoms' spin on one Fe, it has 6 O at 1.69 to 2.04 Å, where Nb had 5 O at 1.80 to 2.13 Å, and lies 0.7 Å off the site, and 2 O atoms have moved 0.8 Å off their sites, and two O have formed a bond of 1.30 Å. At a charge of +7, with two unpaired electrons and 53% of the atoms' spin on one Fe, it has 4 O at 1.60 to 1.82 Å, where Nb had 5 O at 1.80 to 2.13 Å (of which 1 O is now 4.42 Å away), and lies 1.1 Å off the site, and 2 O atoms have moved 1.7 to 1.9 Å off their sites, and two O have formed a bond of 1.36 Å.", "At a charge of 0 the defect can capture an electron from the conduction-band bottom, which frees 2.22 eV. The atoms then move, by 1.7 amu^½ Å in mass-weighted distance, and give 0.93 eV to phonons, so the emission peaks at 1.30 eV. Of that relaxation, 0.29 eV is the correction for the cell's size, mostly for the ions' polarisation beyond it. The motion and its forces are only those within the cell. By the forces that set off that motion, the phonons' mean energy is 83 meV, and so the Huang–Rhys factor is 11. That makes the band 0.65 eV wide at half its height in the cold, and 0.68 eV at 300 K. The two states' parabolas cross 0.45 eV up, which is the classical barrier to capture without light. Any error in HSE06's gap passes into these energies. This capture is at the level (0/−1), 1.84 eV above the valence-band top and 2.22 eV below the conduction-band bottom. That isn't among the levels above, since the state at a charge of −1 misses being stable by 0.05 eV where it comes nearest. In that state, with four unpaired electrons and 83% of the atoms' spin on one Fe, it has 6 O at 1.71 to 2.06 Å, where Nb had 5 O at 1.80 to 2.13 Å. Stiff modes rule the phonons' mean energy, so the Huang–Rhys factor is a lower bound. This isn't the light of a transition within Fe's own d or f shells, which wasn't calculated. In our tests of an earlier version of this method in GaN, emission peaks were 0.15 to 0.9 eV too low, or 4 to 26% of its gap.", "At a charge of +7 and +5 at least one starting structure didn't settle, or moved atoms too far out for this cell, and is left out. Where Fe has a partly filled d or f shell, its levels are less sure, since r²SCAN misplaces such a shell. At a charge of +7 the correction for the cell's size is 0.4 eV. It takes the charge as a point, and hasn't been tested here at so high a charge, so what rests on that state is less sure than usual. The search stops at a charge of +7, though the defect may have more electrons to lose. So a level may be missing, and the formation energy too high where the Fermi level is low.", "These further numbers aren't settled. A state at a charge of +2 isn't counted, since some of the charge is in a band. If it is counted, then by r²SCAN's own states, at +7, +6, +5, +4, +3, +2, +1, 0, −1, −2 and −3, (+3/0) lies 1.12 eV above the valence-band top, and the metastable (+3/+2) lies 1.48 eV below the conduction-band bottom. A carrier in a wide orbital is counted from its band edge there, and moves with it from r²SCAN to HSE06. The energy of so spread a hole depends on the cell. At its one k-point, the perfect crystal's highest filled level lies 0.13 eV below the valence-band top.", "At a charge of −3 the larger supercell gave no usable energy for its lowest state, so that charge's energy and levels aren't settled. At a charge of +7, some of the holes are in a bond between the host's own O atoms. In r²SCAN the lowest such bond that we found in the perfect crystal, calculated likewise, has its own level (+2/0) 0.82 eV above the valence-band top. The defect's state in r²SCAN lies 0.83 eV higher than it would with such holes in such bonds far away, so they are taken as the host's, and that method counts no charge from +7 up. There is only a bound on the energy at a charge of +2, so the levels on either side aren't settled. Whether a charge more positive than +3 is stable isn't known, since that turns on an energy that this method can't give. Whether a charge more negative than −2 is stable isn't known, since that turns on an energy that this method can't give.", "These numbers aren't settled, and are only for information. The charges that came out stable are +7, +3, 0, −2 and −3. With the Fermi level at the valence-band top, the formation energy came out at −3.31 eV at a charge of +7, −2.67 eV at +6, −1.56 eV at +5, −1.29 eV at +4, 3.05 eV or less at +2 and 9.66 eV at −3. A bound isn't a run's energy, but that of the next charge with a weakly bound carrier added. Counted from the valence-band top, the runs put the level (+7/+3) at 0.61 eV, the level (+3/0) at 1.12 eV and the level (−2/−3) at 3.57 eV.", "O₂ is taken as no richer than at 1000 K and 1 bar, and all else is at 0 K. With the Fermi level less than 0.28 eV above the valence-band top, or less than 1.02 eV below the conduction-band bottom, its energy is below zero, so it would form until it had pushed the Fermi level back.", "In such a compound of Nb, HSE06's gap may be too wide as well as too narrow, and the levels' depths err with it. The edges' error also passes into the formation energies of charged states, and of those with a shallow or localised carrier.", "At a charge of +3, some of the holes are in a bond between the host's own O atoms. In r²SCAN the lowest such bond that we found in the perfect crystal, calculated likewise, has its own level (+2/0) 0.82 eV above the valence-band top.", "The chemical potentials rest on energies at 0 K in r²SCAN, by our DFT code, of the elements, the host and any competing phases, each relaxed within its symmetry and searched for lower magnetic states in small cells. Those phases were picked from lists of known and predicted crystals by earlier calculations and learned potentials' estimates, so one may have been missed. Unmeasured cells that seem to be only the host with a little of the guest weren't counted."], "on HSE06": ["Our DFT code then relaxed the perfect cell and 24 of the defect's structures in HSE06, on the same lattice. The perfect cell's atoms moved by up to 0.11 Å, which gained 1.05 eV, and the defect's structures were given the same moves beforehand. The valence-band top and the gap of 4.08 eV are HSE06's by our DFT code for the crystal's own cell, whose atoms were relaxed likewise, but on a k-mesh and with its symmetry kept. That widened the gap by 0.02 eV.", "The study in r²SCAN has these doubts. At a charge of −3 the larger supercell gave no usable energy for its lowest state, so that charge's energy and levels aren't settled. At a charge of +7, some of the holes are in a bond between the host's own O atoms. In r²SCAN the lowest such bond that we found in the perfect crystal, calculated likewise, has its own level (+2/0) 0.82 eV above the valence-band top. The defect's state in r²SCAN lies 0.83 eV higher than it would with such holes in such bonds far away, so they are taken as the host's, and that method counts no charge from +7 up. There is only a bound on the energy at a charge of +2, so the levels on either side aren't settled. Whether a charge more positive than +3 is stable isn't known, since that turns on an energy that this method can't give. Whether a charge more negative than −2 is stable isn't known, since that turns on an energy that this method can't give. The hybrid started only from its structures and what those became in the other hybrid, so a level beside a charge of −3 isn't settled here either.", "At a charge of +7, some of the holes are in a bond between the host's own O atoms. In HSE06 the lowest such bond that we found in the perfect crystal, calculated likewise, has its own level (+2/0) 0.92 eV above the valence-band top. The defect's state in HSE06 lies 0.48 eV higher than it would with such holes in such bonds far away, so they are taken as the host's, and that method counts no charge from +7 up. Whether a charge more positive than +5 is stable isn't known.", "At each structure's end our DFT code searched for a lower electronic state, with the net spin free. The atoms were held in that search, so it can miss a state that is lower only once they have moved. At a charge of +4 the state that counts is that search's, with three unpaired electrons, and lies 0.05 eV below the state with five unpaired electrons from which the search began, which is part of its gain on relaxing.", "At a charge of +7 the defect was also relaxed from the structure and spin that it has in DD-RSH-CAM, which gave the state that counts, whose gain on relaxing is from there. At a charge of +5 the defect was also relaxed from the structure and spin that it has in DD-RSH-CAM, which gave the state that counts, whose gain on relaxing is from there. At a charge of +3 the defect was also relaxed from the structure and spin that it has in DD-RSH-CAM, which gave no clearly lower state that it holds tightly. At a charge of +1 the defect was also relaxed from the structure and spin that it has in DD-RSH-CAM, which gave no clearly lower state that it holds tightly. At a charge of 0 the defect was also relaxed from the structure and spin that it has in DD-RSH-CAM, which gave no clearly lower state that it holds tightly. At a charge of −1 the defect was also relaxed from the structure and spin that it has in DD-RSH-CAM, which gave the state that counts, whose gain on relaxing is from there.", "With r²SCAN, VASP also relaxed the states that are stable or nearly so in a larger supercell, of 168 atoms whose images lie 12.8 Å apart, and corrected them likewise. That changed their energies by +1.32 eV at +7, +1.43 eV at +6, +0.53 eV at +4, +0.28 eV at +3, −0.01 eV at +1, −0.01 eV at 0, +0.05 eV at −1 and +0.08 eV at −2. One more state was run in that cell, but at a charge of −3, not every run there finished and came to rest, so its energy is less sure. One more state was run in that cell, but at a charge of +5, not every run there finished and came to rest, so its energy is less sure. HSE06 wasn't run in that cell, and its energies at those charges are given the same changes. A still larger cell might move a level by up to as much again, either way. Any other charge takes the change of the nearest one that was repeated.", "As the Fermi level rises through the gap, the defect's charge seems to go from +7 to +5, then +3, then −1, then −2, then −3. (+7/+5) isn't settled, and came out 0.68 eV above the valence-band top and 3.40 eV below the conduction-band bottom. It takes more than one electron at once (negative U), and there the charge +6 lies 0.67 eV higher. (+5/+3) lies 1.04 eV above the valence-band top and 3.04 eV below the conduction-band bottom. It takes more than one electron at once (negative U), and there the charge +4 lies 0.68 eV higher. (+3/−1) isn't settled: at a charge of +2, a further electron may well be held like the one before it, but this method can't show by how much. Whatever that state's energy, the charges +3 and +1 cross 1.41 eV above the valence-band top and 2.67 eV below the conduction-band bottom. The charge of −1 may not be stable at all, since the state at a charge of +2 may lie lower. (−1/−2) lies 1.24 eV above the valence-band top and 2.84 eV below the conduction-band bottom. (−2/−3) isn't settled, and came out 3.41 eV above the valence-band top and 0.67 eV below the conduction-band bottom.", "Counting from the valence-band top, the study from r²SCAN's energies, in HSE06's gap of 4.06 eV on r²SCAN's structure, has (+7/+3) at 0.61 eV; (+3/0) unsettled at 1.12 eV; (0/−2) at 1.79 eV; (−2/−3) at 3.57 eV. Not all of that study's levels are settled.", "At a charge of −3, with four unpaired electrons and 91% of the atoms' spin on one Fe, it has 6 O at 1.98 to 2.21 Å, where Nb had 6 O at 1.76 to 2.22 Å. At a charge of −2, with five unpaired electrons and 85% of the atoms' spin on one Fe, it has 6 O at 1.88 to 2.20 Å, where Nb had 6 O at 1.76 to 2.22 Å. At a charge of −1, with four unpaired electrons and 74% of the atoms' spin on one Fe, it has 6 O at 1.95 to 2.10 Å, where Nb had 6 O at 1.76 to 2.22 Å. At a charge of +5, with two unpaired electrons and 55% of the atoms' spin on one Fe, it has 4 O at 1.80 to 1.96 Å, where Nb had 5 O at 1.76 to 2.13 Å (of which 2 O are now 2.50 to 2.64 Å away), and lies 1.0 Å off the site, and one O atom has moved 1.8 Å off its site, and two O have formed a bond of 1.18 Å.", "The defect's own relaxation in HSE06 gained 0.16 eV at +7, 1.14 eV at +6, 0.17 eV at +5, 0.30 eV at +4, 0.15 eV at +3, 0.14 eV at +1, 0.08 eV at 0, 0.01 eV at −1, 0.14 eV at −2 and 0.41 eV at −3.", "At a charge of −1 the defect can capture an electron from the conduction-band bottom, which frees 2.84 eV. The atoms then move, by 2.9 amu^½ Å in mass-weighted distance, and give 1.51 eV to phonons, so the emission peaks at 1.33 eV. Of that relaxation, 0.33 eV is the correction for the cell's size, mostly for the ions' polarisation beyond it. The motion and its forces are only those within the cell. By the forces that set off that motion, the phonons' mean energy is 51 meV, and so the Huang–Rhys factor is 29. That makes the band 0.65 eV wide at half its height in the cold, and 0.75 eV at 300 K. The two states' parabolas cross 0.29 eV up, which is the classical barrier to capture without light. Any error in HSE06's gap passes into these energies. Stiff modes rule the phonons' mean energy, so the Huang–Rhys factor is a lower bound. This isn't the light of a transition within Fe's own d or f shells, which wasn't calculated. This hybrid's light, as it's calculated here, wasn't checked against measurement.", "At a charge of +7 and +5 at least one starting structure didn't settle, or moved atoms too far out for this cell, and is left out. Where Fe has a partly filled d or f shell, its levels are less sure, since its starting structures and spins come from semilocal functionals, and a hybrid too can misplace such a shell. At a charge of +7 the correction for the cell's size is 1.3 eV. It takes the charge as a point, and hasn't been tested here at so high a charge, so what rests on that state is less sure than usual. The search stops at a charge of +7, though the defect may have more electrons to lose. So a level may be missing where the Fermi level is low.", "These further numbers aren't settled. By HSE06's own states, at +7, +6, +5, +4, +3, +1, 0, −1, −2 and −3, (+3/−1) lies 1.17 eV above the valence-band top.", "In the study in r²SCAN, the last hole at a charge of +5 is bound hardly more deeply, if at all, than one that traps itself in the perfect crystal, which gains 0.42 eV with its self-interaction avoided. So it may belong or pass to the host, and that charge may not be stable. In such a compound of Nb, HSE06's gap may be too wide as well as too narrow, and the levels' depths err with it.", "The search can miss holes that are trapped on separate anions, and the hybrid was given a further start for them only where its notes say so, on one choice of atoms. So a state with several holes may lie lower than any here, by some tenths of an eV or more, which would move or add levels on the valence band's side.", "At a charge of +5 or +3, some of the holes are in a bond between the host's own O atoms. In HSE06 the lowest such bond that we found in the perfect crystal, calculated likewise, has its own level (+2/0) 0.92 eV above the valence-band top. To move two of the defect's holes into one far away would cost 0.16 eV at +5 (by that bond's energy in the first supercell). The perfect crystal wasn't tried with several such bonds, which may attract each other, so a level at which a second one forms may still be the host's."], "on DD-RSH-CAM": ["Our DFT code then relaxed the perfect cell and 25 of the defect's structures in DD-RSH-CAM, on the same lattice. The perfect cell's atoms moved by up to 0.15 Å, which gained 1.89 eV, and the defect's structures were given the same moves beforehand. The valence-band top and the gap of 4.82 eV are DD-RSH-CAM's by our DFT code for the crystal's own cell, whose atoms were relaxed likewise, but on a k-mesh and with its symmetry kept. That hardly changed the gap. DD-RSH-CAM's share of exact exchange falls from 100% at short range to 18% at long range, which is the inverse of the crystal's electronic permittivity, and is half way between at 0.3 Å. Where a band edge is made of d levels whose shell isn't full, DD-RSH-CAM's gap can be far too wide: by 1 to 3 eV in the monoxides from MnO to NiO (Liu et al., 2020, J. Phys.: Condens. Matter 32, 015502). In our tests it is 0.7 eV too wide in TiO₂, whose shell is empty, and in LiCoO₂, whose cobalt has no moment, it is 6.5 eV where HSE06 gives 4.2.", "The study in r²SCAN has these doubts. At a charge of −3 the larger supercell gave no usable energy for its lowest state, so that charge's energy and levels aren't settled. At a charge of +7, some of the holes are in a bond between the host's own O atoms. In r²SCAN the lowest such bond that we found in the perfect crystal, calculated likewise, has its own level (+2/0) 0.82 eV above the valence-band top. The defect's state in r²SCAN lies 0.83 eV higher than it would with such holes in such bonds far away, so they are taken as the host's, and that method counts no charge from +7 up. There is only a bound on the energy at a charge of +2, so the levels on either side aren't settled. Whether a charge more positive than +3 is stable isn't known, since that turns on an energy that this method can't give. Whether a charge more negative than −2 is stable isn't known, since that turns on an energy that this method can't give. The hybrid started only from its structures and what those became in the other hybrid, so a level beside a charge of −3 isn't settled here either.", "At a charge of +7, some of the holes are in a bond between the host's own O atoms. In DD-RSH-CAM the lowest such bond that we found in the perfect crystal, calculated likewise, has its own level (+2/0) 1.52 eV above the valence-band top. The defect's state in DD-RSH-CAM lies 0.30 eV higher than it would with such holes in such bonds far away, so they are taken as the host's, and that method counts no charge from +7 up. Whether a charge more positive than +5 is stable isn't known.", "At each structure's end our DFT code searched for a lower electronic state, with the net spin free. The atoms were held in that search, so it can miss a state that is lower only once they have moved. At a charge of +7 the state that counts is that search's, with two unpaired electrons, and lies 2.57 eV below the state with two unpaired electrons from which the search began, which is part of its gain on relaxing. At a charge of +6 it found a state 0.04 eV lower, with a net moment of 5.0 μB, which isn't counted, since the host's atoms take moments in it. At a charge of +1 the state that counts is that search's, with four unpaired electrons, and lies 2.30 eV below the state with four unpaired electrons from which the search began, which is part of its gain on relaxing.", "At a charge of +7 the defect was also relaxed from the structure and spin that it has in HSE06, which didn't finish soundly. At a charge of +6 the defect was also relaxed from the structure and spin that it has in HSE06, which gave no clearly lower state that it holds tightly. At a charge of +5 the defect was also relaxed from the structure and spin that it has in HSE06, which gave the state that counts, whose gain on relaxing is from there. At a charge of +3 the defect was also relaxed from the structure and spin that it has in HSE06, which gave no clearly lower state that it holds tightly. At a charge of +1 the defect was also relaxed from the structure and spin that it has in HSE06, which gave no clearly lower state that it holds tightly. At a charge of 0 the defect was also relaxed from the structure and spin that it has in HSE06, which gave the state that counts, whose gain on relaxing is from there. At a charge of −1 the defect was also relaxed from the structure and spin that it has in HSE06, which gave no clearly lower state that it holds tightly.", "With r²SCAN, VASP also relaxed the states that are stable or nearly so in a larger supercell, of 168 atoms whose images lie 12.8 Å apart, and corrected them likewise. That changed their energies by +1.32 eV at +7, +1.43 eV at +6, +0.53 eV at +4, +0.28 eV at +3, −0.01 eV at +1, −0.01 eV at 0, +0.05 eV at −1 and +0.08 eV at −2. One more state was run in that cell, but at a charge of −3, not every run there finished and came to rest, so its energy is less sure. One more state was run in that cell, but at a charge of +5, not every run there finished and came to rest, so its energy is less sure. DD-RSH-CAM wasn't run in that cell, and its energies at those charges are given the same changes. A still larger cell might move a level by up to as much again, either way. Any other charge takes the change of the nearest one that was repeated.", "As the Fermi level rises through the gap, the defect's charge seems to go from +7 to +5, then 0, then −1, then −2, then −3. (+7/+5) isn't settled, and came out 1.37 eV above the valence-band top and 3.45 eV below the conduction-band bottom. It takes more than one electron at once (negative U), and there the charge +6 lies 1.24 eV higher. (+5/0) isn't settled: at a charge of +2, a further electron may well be held like the one before it, but this method can't show by how much. The charge of 0 may not be stable at all, since the state at a charge of +2 may lie lower. (0/−1) lies 1.72 eV above the valence-band top and 3.10 eV below the conduction-band bottom. (−1/−2) lies 2.04 eV above the valence-band top and 2.78 eV below the conduction-band bottom. (−2/−3) isn't settled, and came out 4.36 eV above the valence-band top and 0.45 eV below the conduction-band bottom.", "Counting from the valence-band top, the study from r²SCAN's energies, in HSE06's gap of 4.1 eV, has (+7/+3) at 0.61 eV; (+3/0) unsettled at 1.12 eV; (0/−2) at 1.79 eV; (−2/−3) at 3.57 eV. That puts (+7/+3) 3.45 eV, (0/−2) 2.27 eV and (−2/−3) 0.49 eV below HSE06's conduction-band bottom. Not all of that study's levels are settled.", "At a charge of −3, with four unpaired electrons and 93% of the atoms' spin on one Fe, it has 6 O at 1.99 to 2.22 Å, where Nb had 6 O at 1.75 to 2.21 Å. At a charge of −2, with five unpaired electrons and 89% of the atoms' spin on one Fe, it has 6 O at 1.91 to 2.11 Å, where Nb had 6 O at 1.75 to 2.21 Å. At a charge of −1, with four unpaired electrons and 77% of the atoms' spin on one Fe, it has 6 O at 1.95 to 2.11 Å, where Nb had 6 O at 1.75 to 2.21 Å.", "The defect's own relaxation in DD-RSH-CAM gained 5.69 eV at +7, 3.55 eV at +6, 0.18 eV at +5, 2.42 eV at +4, 2.03 eV at +3, 2.73 eV at +1, 2.56 eV at 0, 1.47 eV at −1, 0.26 eV at −2 and 0.65 eV at −3.", "At a charge of −1 the defect can capture an electron from the conduction-band bottom, which frees 2.78 eV. The atoms then move, by 3.2 amu^½ Å in mass-weighted distance, and give 1.77 eV to phonons, so the emission peaks at 1.01 eV. Of that relaxation, 0.35 eV is the correction for the cell's size, mostly for the ions' polarisation beyond it. The motion and its forces are only those within the cell. By the forces that set off that motion, the phonons' mean energy is 50 meV, and so the Huang–Rhys factor is 35. That makes the band 0.70 eV wide at half its height in the cold, and 0.81 eV at 300 K. The two states' parabolas cross 0.14 eV up, which is the classical barrier to capture without light. Any error in DD-RSH-CAM's gap passes into these energies. Stiff modes rule the phonons' mean energy, so the Huang–Rhys factor is a lower bound. This isn't the light of a transition within Fe's own d or f shells, which wasn't calculated. This hybrid's light, as it's calculated here, wasn't checked against measurement.", "At a charge of +7 and +5 at least one starting structure didn't settle, or moved atoms too far out for this cell, and is left out. Where Fe has a partly filled d or f shell, its levels are less sure, since its starting structures and spins come from semilocal functionals, and a hybrid too can misplace such a shell. At a charge of +7 the correction for the cell's size is 1.4 eV. It takes the charge as a point, and hasn't been tested here at so high a charge, so what rests on that state is less sure than usual. The search stops at a charge of +7, though the defect may have more electrons to lose. So a level may be missing where the Fermi level is low.", "These further numbers aren't settled. By DD-RSH-CAM's own states, at +7, +6, +5, +4, +3, +1, 0, −1, −2 and −3, (+5/0) lies 1.65 eV above the valence-band top.", "The search can miss holes that are trapped on separate anions, and the hybrid was given a further start for them only where its notes say so, on one choice of atoms. So a state with several holes may lie lower than any here, by some tenths of an eV or more, which would move or add levels on the valence band's side.", "At a charge of +5, some of the holes are in a bond between the host's own O atoms. In DD-RSH-CAM the lowest such bond that we found in the perfect crystal, calculated likewise, has its own level (+2/0) 1.52 eV above the valence-band top. The perfect crystal wasn't tried with several such bonds, which may attract each other, so a level at which a second one forms may still be the host's."]}, "run_times": ["HSE06 single point, with a search for lower states, in our DFT code, 2 runs (70 atoms): 314 to 511 s each on 8 vCPUs (AMD EPYC, Intel Xeon).", "HSE06 relaxation, with a search for lower states, in our DFT code, 26 runs (70 atoms): 240 to 5,125 s each on 8 vCPUs (AMD EPYC, Intel Xeon).", "HSE06 band edges of the host in our DFT code (14 atoms): 23 s on 16 vCPUs (AMD EPYC).", "HSE06 relaxation of the host's own cell in our DFT code (14 atoms): 71 s on 8 vCPUs (AMD EPYC).", "HSE06 band edges of the host in our DFT code (14 atoms): 105 s on 8 vCPUs (Intel Xeon).", "DD-RSH-CAM single point, with a search for lower states, in our DFT code, 2 runs (70 atoms): 468 to 595 s each on 8 vCPUs (AMD EPYC).", "DD-RSH-CAM relaxation, with a search for lower states, in our DFT code, 26 runs (70 atoms): 824 to 28,932 s each on 8 vCPUs (AMD EPYC, Intel Xeon).", "DD-RSH-CAM band edges of the host in our DFT code (14 atoms): 26 s on 16 vCPUs (AMD EPYC).", "DD-RSH-CAM relaxation of the host's own cell in our DFT code (14 atoms): 243 s on 8 vCPUs (Intel Xeon).", "DD-RSH-CAM band edges of the host in our DFT code (14 atoms): 176 s on 8 vCPUs (Intel Xeon).", "DD-RSH-CAM relaxation, with a search for lower states, in our DFT code, which ended unfinished: 21,626 s on 8 vCPUs (Intel Xeon).", "HSE06 single point of a reference in our DFT code, 2 runs (1 atoms): 20 to 72 s each on 8 vCPUs (AMD EPYC).", "r²SCAN single point, with a search for lower states, in our DFT code, 6 runs (70 atoms): 58 to 165 s each on 8 vCPUs (AMD EPYC, Intel Xeon).", "r²SCAN single point of a reference in our DFT code, 2 runs (1 atoms): 5 to 8 s each on 8 vCPUs (AMD EPYC)."]}